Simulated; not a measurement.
{"formula": "FrMnF3", "space_group": "R-3m", "property": "orbital make-up of the electronic states", "method": {"name": "r²SCAN+U (U = 1.7 eV on Mn), with Löwdin's projections of the states", "program": "our DFT code", "known_error": "In our tests on eleven compounds of Cr to Ni, VASP's U, which acts on other orbitals than our DFT code's, gave the d states 1 to 9 points more of the valence edge, in one made the lowest empty state another band's, and moved the d states' centre up by up to 0.4 eV and the anion's p down by up to 0.6 in the five where those were compared, while another choice of orbitals often changes a share by 10 to 60% of itself."}, "notes": ["Our DFT code projects the states on free atoms' orbitals, made orthogonal by Löwdin's method, and our own script averages over energy, so counts and shares are approximate.", "A shell's centre is the mean energy of the middle 80% of its filled states, over all its element's atoms, and its marks are the means around their 10% and 90% points. Its count includes its share of the bonds, so a formally empty shell has one too.", "What a shell has below the lowest energy that is counted, as in the 2s bands of N, O and F, is left out, so its count can be short.", "Energies are from the valence-band top, and states are counted down to −12 eV. A shell may have gaps between its marks, so its centre is a mean and needn't be a level. Weight in a distant band can pull a mark far out, and the centre too.", "The U lowers the filled states of the shell that it acts on and raises the empty ones, so these figures depend on its size.", "The shares of the highest filled and the lowest empty state are means over any states that are degenerate with them. Those within 0.3 eV can differ, since a flatter band nearby can outweigh that state.", "The values leave out spin–orbit coupling.", "The remaining notes are on the crystal's structure and ground state.", "Nearly all the compounds of Fr from which the hull is built are copies of like elements' compounds, so a missing competing phase is likelier than usual.", "In our tests on five chlorides and bromides, the gap in r²SCAN with a U was up to 1.5 eV too narrow. We have tested no fluoride, whose gap may be several eV too narrow.", "r²SCAN+U can choose the wrong magnetic order, or give one to a crystal that really has none."], "caution": "Some of these results are doubtful; see the notes after them.", "structure": {"cell": {"a": 6.405, "c": 23.445}, "sites": [["Fr", "3a", 0, 0, 0], ["Fr", "6c", 0, 0, 0.213], ["Mn", "3b", 0, 0, 0.5], ["Mn", "6c", 0, 0, 0.3771], ["F", "9e", 0.5, 0, 0], ["F", "18h", 0.1431, 0.8569, 0.5599]], "relaxed_in": "r²SCAN+U (U = 1.7 eV on Mn)", "starting_structure": "a guess, made by putting other elements into another crystal's structure, with its cell estimated from like compounds, by learned potentials and a fit to DFT's volumes"}, "values": {"filled_shells": {"Mn 3d": {"electrons_per_atom": 5.2, "centre_eV": -1.94, "lower_mark_eV": -4.9, "upper_mark_eV": -0.3}, "F 2p": {"electrons_per_atom": 5.8, "centre_eV": -3.91, "lower_mark_eV": -5.5, "upper_mark_eV": -2.5}}, "shares_within_0.3_eV_of_the_valence_band_top_percent": {"Mn 3d": 65, "F 2p": 32, "the rest": 2}, "shares_within_0.3_eV_of_the_conduction_band_bottom_percent": {"F 2p": 2, "Mn 3d": 1, "the rest": 97}, "shares_of_the_highest_filled_state_percent": {"Mn 3d": 65, "F 2p": 33, "the rest": 2}, "shares_of_the_lowest_empty_state_percent": {"Mn 3d": 1, "F 2p": 1, "the rest": 99}}, "ground_state": {"method": "r²SCAN+U", "program": "our DFT code", "energy_above_hull_meV_per_atom": 9, "magnetic_order": "antiferromagnetic"}, "notes_on_the_results": {"notes": ["The rest of the states lies in shells that aren't named, such as most elements' outer s, or in no orbital, as between the atoms. At the conduction-band bottom it is so large that the named shells are a poor description. Most metals' empty p shells aren't projected on, so their neighbours' counts and shares take in part of that weight.", "The remaining notes are on the crystal's structure and ground state.", "The crystal lies 9 meV per atom above another structure of this formula, one built by analogy with a form of CsMnF₃, in space group P6_3/mmc."]}, "run_times": {"this_property": ["Our DFT code, r²SCAN+U single point with density of states (30 atoms, 5×5×5 k-mesh, 10×10×10 k-mesh for the density of states, spin-polarised): 4.0 min on 16 vCPUs (AMD EPYC)."]}}